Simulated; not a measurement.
{"title": "PH₃(g) → PH₂* + H*, at neighbouring atoms of two dimers in one row (bare Ge and bare Ge) on Ge(001)-2×1", "sort": "dissociative adsorption", "process": "epitaxy on Ge from the vapour, or its doping, pretreatment or contamination", "equation": "PH₃(g) → PH₂* + H*", "surface": "Ge(001)-2×1: rows of dimers, eight to a cell. It is clean. The site is neighbouring atoms of two dimers in one row (Ge and Ge), which are bare. In the equation, * marks a group on the surface.", "molecules": ["phosphine"], "series": [{"series": "dissociative adsorption, as the crystal changes (reaction: PH₃(g) → PH₂* + H*; face: (001)-2×1; cover of the other sites: none; site: neighbouring atoms of two dimers in one row)", "what_changes": "the crystal", "here": "Ge, at neighbouring atoms of two dimers in one row (bare Ge and bare Ge)"}, {"series": "dissociative adsorption, as the reaction changes (crystal: Ge; face: (001)-2×1; cover of the other sites: none; at neighbouring atoms of two dimers in one row (bare Ge and bare Ge))", "what_changes": "the reaction", "here": "PH₃(g) → PH₂* + H*"}, {"series": "dissociative adsorption, as the site changes (reaction: PH₃(g) → PH₂* + H*; crystal: Ge; face: (001)-2×1; cover of the other sites: none)", "what_changes": "the site", "here": "at neighbouring atoms of two dimers in one row (bare Ge and bare Ge)"}, {"series": "dissociative adsorption, as the site's atoms change (reaction: PH₃(g) → PH₂* + H*; crystal: Ge; face: (001)-2×1; cover of the other sites: none; site: neighbouring atoms of two dimers in one row)", "what_changes": "the site's atoms", "here": "at neighbouring atoms of two dimers in one row (bare Ge and bare Ge)"}], "method": {"slab": "The slab has 7 atomic layers, and was built at the bulk's r²SCAN+rVV10 lattice constants. Its lowest two layers are held, as is the underside's ending of H. The top's reconstruction and cover were chosen, and weren't tested against others. For this record DFT relaxed all but the 64 held atoms of the slab's 144 (Ge₁₁₂H₃₂), in a periodic cell of 16.00 by 16.00 Å at 90° (2.56 nm²) that is 25 Å high.", "dft": "Plane-wave PAW DFT in our DFT code, with a cutoff of 510 eV (around which the plane waves fade out), the single k-point (0.25, 0.25), Gaussian smearing of 0.02 eV and a dipole correction. Each gas is one molecule in a box, at the same cutoff. Structures were converged on r²SCAN+rVV10's own forces, to 0.03 eV/Å unless a doubt says otherwise, by our optimiser, in which a learned potential only chooses the next point. Each energy is then a single point with a search for lower electronic states, magnetic ones included. The values in HSE06-D3(BJ), rev-vdW-DF2 and RPBE are such single points on r²SCAN+rVV10's structures, and not those methods' own minima or saddles. RPBE has no dispersion term, so can put a state that dispersion binds, as it does a large adsorbed molecule, far too high.", "search": "Paths were searched with the potential PET-MAD (PET-MAD-S 1.6, learned from r²SCAN without spin), with D3(BJ) added. From 2 choices of reacting atoms it relaxed 105 poses with the bonds half made, tried to climb from 11 of them to saddles, and drove the bonds from 10 other starts, and found 20 paths, repeats included. 4 of the lowest paths were then tried in DFT. The record gives one that runs downhill from the gas if there is one, and otherwise the lowest, preferring those without side reactions. Each saddle has a negative curvature in DFT, and was followed down on both sides. A lower path, or another reaction altogether, may exist. Any barrier between the gas and the path's start wasn't searched for in DFT.", "zero_point_terms": "They are harmonic, from the vibrations of 11 atoms at and around the reacting bonds, with all the others held. Each is for r²SCAN+rVV10's own states, and needn't suit a method whose value is between others.", "warnings": "The optimiser's points go through the program's interface for dynamics, which can warn of a trajectory's energy whenever the search jumps to an unrelated structure. A real change of electronic state at a given structure shows against its single point, and is then listed as a doubt."}, "known_errors": ["This sort of step missed our check against measurements. Against 3 measured activation energies of hydrides' and HCl's sticking on Si(001) and Ge(001), with zero-point terms added and the lowest of our mechanisms for each, r²SCAN+rVV10 was off by 0.33 eV on average (98% of their mean size), and too low in each. On the same structures the error was 0.26 eV (77%) in HSE06-D3(BJ), 0.21 eV (62%) in rev-vdW-DF2, 0.19 eV (57%) in RPBE. An apparent activation energy of sticking is only a rough measure of the saddle's energy from the gas.", "In 94 random steps of this kind, a second search with two to four times the tries found a path more than 0.1 eV lower, or one with no barrier, in 6, where barriers averaged 1.0 eV. Six slower ones hadn't ended, and neither search can find a mechanism that wasn't among its routes.", "On our structures, mostly of non-metals, VASP's single points repeated 133 of r²SCAN+rVV10's barriers to 0.008 eV on average (1% of their mean size), and 159 reaction energies to 0.012 eV (1%). A finer k-mesh moved such values by under 0.01 eV on average (under 1%), and by 0.17 eV at most.", "Energies are electronic ones, extrapolated to no smearing, with no zero-point, thermal or entropy terms and no spin–orbit coupling. They hold for this slab and coverage, and the slab's size wasn't varied for this case."], "reacting_bonds": {"site_and_mechanism": "PH₂ goes to a surface Ge atom and H to the other", "bonds_to_form": ["P145–Ge11", "H146–Ge15"], "bonds_to_break": ["P145–H146"]}, "outcome": "One saddle was found on the path.", "values": [{"quantity": "barrier", "definition": "The energy of the saddle less that of the path's start.", "eV": {"r²SCAN+rVV10": 0.63, "HSE06-D3(BJ)": 0.75, "rev-vdW-DF2": 0.66, "RPBE": 0.67}, "agreement": "The slab's 3 methods with dispersion span 0.12 eV, or 19% of r²SCAN+rVV10's value.", "zero_point_term_to_add_eV": {"r²SCAN+rVV10": -0.12}}, {"quantity": "saddle's energy from the gas", "definition": "The energy of the saddle less that of the reactants apart. It's negative where the saddle lies below the gas's level.", "eV": {"r²SCAN+rVV10": -0.41, "HSE06-D3(BJ)": -0.38, "rev-vdW-DF2": -0.17, "RPBE": 0.27}, "agreement": "The slab's 3 methods with dispersion agree on the sign, and span 0.24 eV, or 59% of r²SCAN+rVV10's value. RPBE, without dispersion, has the opposite sign to r²SCAN+rVV10.", "zero_point_term_to_add_eV": {"r²SCAN+rVV10": -0.04}}, {"quantity": "reverse barrier", "definition": "The energy of the saddle less that of the path's end.", "eV": {"r²SCAN+rVV10": 0.94, "HSE06-D3(BJ)": 0.99, "rev-vdW-DF2": 0.85, "RPBE": 0.89}, "agreement": "The slab's 3 methods with dispersion span 0.14 eV, or 15% of r²SCAN+rVV10's value.", "zero_point_term_to_add_eV": {"r²SCAN+rVV10": -0.07}}, {"quantity": "adsorption energy", "definition": "The energy of the path's start less that of the reactants apart. It's negative where the gas binds. In that state Ge11–P145 formed already, though none of the step's bonds has parted. Only places near the reacting sites were searched.", "eV": {"r²SCAN+rVV10": -1.04, "HSE06-D3(BJ)": -1.13, "rev-vdW-DF2": -0.83, "RPBE": -0.4}, "agreement": "The slab's 3 methods with dispersion agree on the sign, and span 0.30 eV, or 29% of r²SCAN+rVV10's value. RPBE, without dispersion, has the same sign as r²SCAN+rVV10.", "zero_point_term_to_add_eV": {"r²SCAN+rVV10": 0.09}}, {"quantity": "reaction energy", "definition": "The energy of the path's end less that of the reactants apart. It's negative where the step releases energy. The product is the minimum in which this path ends, and may not be the lowest.", "eV": {"r²SCAN+rVV10": -1.35, "HSE06-D3(BJ)": -1.37, "rev-vdW-DF2": -1.01, "RPBE": -0.62}, "agreement": "The slab's 3 methods with dispersion agree on the sign, and span 0.36 eV, or 27% of r²SCAN+rVV10's value. RPBE, without dispersion, has the same sign as r²SCAN+rVV10.", "zero_point_term_to_add_eV": {"r²SCAN+rVV10": 0.04}}], "rate_constants": {"about": "log₁₀ of rates in s⁻¹ over one saddle at one site, by harmonic transition-state theory. Each takes its method's energies, and r²SCAN+rVV10's quantum vibrations of the atoms that the zero-point terms cover, with those under 50 cm⁻¹ raised to that. The spread is that of the methods with dispersion. It isn't the whole error, since tunnelling, other paths, anharmonic motion and the other atoms' entropy are left out. None is given where a barrier is too low for the theory, or from a molecule that the method binds by under 3kT. They haven't been checked against measurements, and aren't rates of growth or etching.", "tables": [{"of": "From the gas over the saddle. It's for a free site and an ideal gas at 1 Torr, and holds while adsorbed molecules mostly desorb again. None is given where they would mostly fill the site.", "rates": [{"celsius": 300, "log10_per_second": {"r²SCAN+rVV10": null, "HSE06-D3(BJ)": null, "rev-vdW-DF2": 3.4, "RPBE": -0.4}}, {"celsius": 400, "log10_per_second": {"r²SCAN+rVV10": null, "HSE06-D3(BJ)": null, "rev-vdW-DF2": 3.3, "RPBE": 0.0}}, {"celsius": 500, "log10_per_second": {"r²SCAN+rVV10": 4.7, "HSE06-D3(BJ)": 4.5, "rev-vdW-DF2": 3.1, "RPBE": 0.3}, "spread_in_decades": 1.6}]}, {"of": "From the path's start over the saddle. The molecule can desorb instead, so this doesn't rank gases by how readily they react.", "rates": [{"celsius": 300, "log10_per_second": {"r²SCAN+rVV10": 7.5, "HSE06-D3(BJ)": 6.5, "rev-vdW-DF2": 7.3, "RPBE": 7.1}, "spread_in_decades": 1.0}, {"celsius": 400, "log10_per_second": {"r²SCAN+rVV10": 8.2, "HSE06-D3(BJ)": 7.4, "rev-vdW-DF2": 8.0, "RPBE": 7.9}, "spread_in_decades": 0.8}, {"celsius": 500, "log10_per_second": {"r²SCAN+rVV10": 8.7, "HSE06-D3(BJ)": 8.0, "rev-vdW-DF2": 8.6, "RPBE": 8.5}, "spread_in_decades": 0.7}]}, {"of": "Backwards from the path's end over the saddle.", "rates": [{"celsius": 300, "log10_per_second": {"r²SCAN+rVV10": 4.8, "HSE06-D3(BJ)": 4.4, "rev-vdW-DF2": 5.6, "RPBE": 5.2}, "spread_in_decades": 1.2}, {"celsius": 400, "log10_per_second": {"r²SCAN+rVV10": 5.9, "HSE06-D3(BJ)": 5.6, "rev-vdW-DF2": 6.7, "RPBE": 6.3}, "spread_in_decades": 1.1}, {"celsius": 500, "log10_per_second": {"r²SCAN+rVV10": 6.8, "HSE06-D3(BJ)": 6.5, "rev-vdW-DF2": 7.4, "RPBE": 7.1}, "spread_in_decades": 0.9}]}]}, "states": {"about": "All of these are r²SCAN+rVV10's, unless a key names another method. An atom's number is its place in the cell, and a bonded neighbour is any atom within about 1.3 times the sum of the covalent radii, which at a saddle can be a mere contact. Energies count from the surface before the step, with any arriving gas far away. An imaginary wavenumber is from DFT's curvature along a direction that the optimiser's model gave, so its size is a lower limit. Stiff vibrations are the harmonic ones above 1300 cm⁻¹, of the atoms around the reacting bonds alone. Bader's charges are left out where their basins were doubtful, and on a slab with covalent bonds between like atoms, where their signs can mislead. Löwdin's are on another scale, and are too positive by the electrons that their orbitals miss, as their mean shows. A slab's gap and edges are those of the whole thin slab at its k-points, surface states and underside included, so they aren't the material's own. Those points omit Γ, so they can overstate even the slab's gap, and serve only to compare states. Where a molecule has no bound empty level, its LUMO is a state of its box. The dipole is the whole cell's, and is positive where its positive end is on top.", "in_order": [{"state": "the surface before the step", "is": "a minimum", "bonded_neighbours_Å": {"Ge11": "Ge27 2.44, Ge23 2.44, Ge12 2.53", "Ge15": "Ge27 2.53, Ge31 2.53, Ge16 2.53"}, "loewdin_charges_e": {"Ge11": 0.2, "Ge15": -0.09, "mean of all atoms": 0.03}, "gap_eV": {"r²SCAN+rVV10": 0.72, "HSE06-D3(BJ)": 1.07}, "band_edges_from_the_vacuum_eV": {"r²SCAN+rVV10": {"highest_filled": -5.14, "lowest_empty": -4.41}, "HSE06-D3(BJ)": {"highest_filled": -5.23, "lowest_empty": -4.15}}, "dipole_e_Å": -0.1}, {"state": "the arriving gas", "is": "a molecule of PH₃", "lengths_Å": {"P145–H146": 1.42}, "stiff_vibrations_per_cm": [2395, 2403, 2405], "bonded_neighbours_Å": {"P145": "H146 1.42, H147 1.42, H148 1.42", "H146": "P145 1.42"}, "loewdin_charges_e": {"P145": 0.06, "H146": 0.04, "mean of all atoms": 0.05}, "homo_lumo_gap_eV": {"r²SCAN+rVV10": 6.77, "HSE06-D3(BJ)": 6.92}}, {"state": "the path's start", "is": "a minimum", "energy_eV": -1.04, "lengths_Å": {"P145–Ge11": 2.39, "H146–Ge15": 3.79, "P145–H146": 1.41}, "stiff_vibrations_per_cm": [2385, 2446, 2459], "bonded_neighbours_Å": {"Ge11": "P145 2.39, Ge23 2.48, Ge27 2.48, Ge12 2.59", "Ge15": "Ge16 2.52, Ge31 2.52, Ge27 2.52", "P145": "H146 1.41, H147 1.41, H148 1.41, Ge11 2.39", "H146": "P145 1.41"}, "loewdin_charges_e": {"Ge11": 0.03, "Ge15": -0.15, "P145": 0.45, "H146": 0.07, "mean of all atoms": 0.03}, "gap_eV": {"r²SCAN+rVV10": 0.73, "HSE06-D3(BJ)": 1.08}, "dipole_e_Å": 0.37}, {"state": "the saddle", "is": "a saddle", "energy_eV": -0.41, "lengths_Å": {"P145–Ge11": 2.35, "H146–Ge15": 1.8, "P145–H146": 1.81}, "angles_deg": {"H146–P145–Ge11": 100, "P145–H146–Ge15": 142}, "imaginary_wavenumber_per_cm": 880, "stiff_vibrations_per_cm": [2386, 2418], "bonded_neighbours_Å": {"Ge11": "P145 2.35, Ge27 2.47, Ge23 2.49, Ge12 2.58", "Ge15": "H146 1.80, Ge27 2.49, Ge31 2.49, Ge16 2.50", "P145": "H148 1.41, H147 1.42, H146 1.81, Ge11 2.35", "H146": "Ge15 1.80, P145 1.81"}, "loewdin_charges_e": {"Ge11": 0.04, "Ge15": -0.07, "P145": 0.2, "H146": 0.04, "mean of all atoms": 0.03}, "gap_eV": {"r²SCAN+rVV10": 0.73, "HSE06-D3(BJ)": 1.08}, "dipole_e_Å": 0.14}, {"state": "the path's end", "is": "a minimum", "energy_eV": -1.35, "lengths_Å": {"P145–Ge11": 2.35, "H146–Ge15": 1.54, "P145–H146": 3.89}, "stiff_vibrations_per_cm": [2066, 2343, 2372], "bonded_neighbours_Å": {"Ge11": "P145 2.35, Ge27 2.46, Ge23 2.47, Ge12 2.59", "Ge15": "H146 1.54, Ge31 2.45, Ge27 2.45, Ge16 2.50", "P145": "H147 1.42, H148 1.43, Ge11 2.35", "H146": "Ge15 1.54"}, "loewdin_charges_e": {"Ge11": 0.08, "Ge15": 0.1, "P145": -0.01, "H146": 0.0, "mean of all atoms": 0.03}, "gap_eV": {"r²SCAN+rVV10": 0.73, "HSE06-D3(BJ)": 1.07}, "dipole_e_Å": -0.16}]}, "structures": {"about": "Positions in Å of the reacting groups and the atoms that hold them, with the vacuum along +z. The slab is periodic in its plane, so two bonded atoms may be printed a cell apart. The minima and saddles are r²SCAN+rVV10's.", "the path's start": "Ge11 8.87 8.00 15.09; Ge12 11.37 8.00 15.79; Ge15 8.62 11.99 15.71; Ge16 11.00 12.00 14.90; Ge23 8.11 5.87 14.08; Ge27 8.11 10.13 14.08; Ge31 8.09 13.87 14.13; P145 7.64 8.02 17.14; H146 7.87 9.08 18.03; H147 7.77 6.91 18.00; H148 6.24 8.08 16.99", "the saddle": "Ge11 8.85 8.05 15.23; Ge12 11.37 8.03 15.78; Ge15 8.67 11.91 15.48; Ge16 11.09 11.98 14.88; Ge23 8.09 5.93 14.18; Ge27 8.15 10.04 13.93; Ge31 8.05 13.92 14.15; P145 7.91 9.02 17.16; H146 8.26 10.77 16.82; H147 8.15 8.32 18.36; H148 6.51 8.90 17.07", "the path's end": "Ge11 8.80 7.97 15.37; Ge12 11.35 8.00 15.79; Ge15 8.73 11.98 15.26; Ge16 11.20 11.99 14.89; Ge23 8.11 5.95 14.14; Ge27 8.09 9.93 14.08; Ge31 8.06 14.00 14.05; P145 7.76 8.26 17.46; H146 8.39 12.04 16.76; H147 8.04 6.94 17.93; H148 6.46 7.90 16.99"}, "run_times": ["relaxations with the learned potential PET-MAD and D3(BJ) (144 atoms): 27 s on 8 vCPUs (AMD EPYC).", "r²SCAN+rVV10 relaxation in our DFT code, with the learned potential PET-MAD choosing the steps, 8 runs (144 to 150 atoms): 69 to 797 s each on 16 vCPUs (AMD EPYC, Intel Xeon).", "r²SCAN+rVV10 single point in our DFT code, with a search for lower electronic states, 9 runs (144 to 148 atoms): 153 to 697 s each on 16 vCPUs (AMD EPYC).", "search for the step's paths with the learned potential PET-MAD and D3(BJ) (148 atoms): 4,176 s on 16 vCPUs (AMD EPYC).", "r²SCAN+rVV10 relaxation of a molecule in our DFT code, with the learned potential PET-MAD choosing the steps, 2 runs (4 atoms): 12 to 22 s each on 8 vCPUs (AMD EPYC).", "r²SCAN+rVV10 single point of a molecule in our DFT code, with a search for lower electronic states (4 atoms): 16 s on 8 vCPUs (AMD EPYC).", "r²SCAN+rVV10 search for saddles and their ends in our DFT code, with the learned potential PET-MAD choosing the steps (148 atoms): 4,197 s on 16 vCPUs (AMD EPYC).", "rev-vdW-DF2 single point of a molecule in our DFT code, with a search for lower electronic states (4 atoms): 9 s on 8 vCPUs (AMD EPYC).", "RPBE single point of a molecule in our DFT code, with a search for lower electronic states (4 atoms): 6 s on 8 vCPUs (AMD EPYC).", "HSE06-D3(BJ) single point of a molecule in our DFT code, with a search for lower electronic states (4 atoms): 10 s on 8 vCPUs (AMD EPYC).", "rev-vdW-DF2 single point in our DFT code, with a search for lower electronic states (144 atoms): 121 s on 16 vCPUs (AMD EPYC).", "RPBE single point in our DFT code, with a search for lower electronic states (144 atoms): 123 s on 16 vCPUs (AMD EPYC).", "HSE06-D3(BJ) single point in our DFT code, with a search for lower electronic states (144 atoms): 33 s on one H200.", "rev-vdW-DF2 single points on 3 structures in our DFT code, with a search for lower electronic states (148 atoms): 848 s on 16 vCPUs (Intel Xeon).", "RPBE single points on 3 structures in our DFT code, with a search for lower electronic states (148 atoms): 601 s on 16 vCPUs (AMD EPYC).", "HSE06-D3(BJ) single points on 3 structures in our DFT code, with a search for lower electronic states (148 atoms): 114 s on one H200.", "r²SCAN+rVV10 force constants by finite differences in our DFT code, 4 runs (144 to 148 atoms): 932 to 2,505 s each on 16 vCPUs (AMD EPYC, Intel Xeon).", "r²SCAN+rVV10 force constants by finite differences in our DFT code (4 atoms): 36 s on 8 vCPUs (AMD EPYC)."]}